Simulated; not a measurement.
{"formula": "Ca2Au2Sn", "space_group": "P4/mbm", "property": "plasma frequency and Fermi velocity", "method": {"name": "r²SCAN", "program": "The DFT code and BoltzTraP2 26.3.1", "known_error": "In our tests on 28 metals, its plasma frequencies missed the measured ones by 13% in the median and were mostly too high, most of all in the magnets Fe and FeSn, at 1.7 and 2.6 times the measured."}, "notes": ["BoltzTraP2 interpolated the bands from 576 irreducible k-points. The sums over the Fermi surface are at 300 K, without spin–orbit coupling. The plasma frequency is Drude's, unscreened. All electrons are taken to have one mean free path λ, which isn't calculated. Correlations that make electrons heavier are left out."], "structure": {"cell": {"a": 7.864, "c": 3.913}, "sites": [["Ca", "4g", 0.1743, 0.6743, 0], ["Au", "4h", 0.3741, 0.8741, 0.5], ["Sn", "2b", 0, 0, 0.5]], "relaxed_in": "r²SCAN", "starting_structure": "a calculated one from the Alexandria database"}, "values": {"plasma_frequency_eV": 4.82, "rms_fermi_velocity_1e5_m_per_s": 8.09, "resistivity_times_mean_free_path_1e-16_ohm_m2": 17.9, "lowest_plasma_frequency_eV": 4.21, "highest_plasma_frequency_eV": 5.84, "resistivity_times_mean_free_path_along_best_axis_1e-16_ohm_m2": 12.4, "resistivity_times_mean_free_path_along_worst_axis_1e-16_ohm_m2": 22.9}, "ground_state": {"method": "r²SCAN", "program": "dft", "energy_above_hull_meV_per_atom": 46, "magnetic_order": "none"}, "notes_on_the_results": {"notes": ["The plasma frequency is 4.21 eV in the ab plane and 5.84 along c, with a root mean square of 4.82. On their own k-mesh, these sums have 0.33 states per eV and atom at the Fermi level.", "The resistivity times λ is 22.9 × 10⁻¹⁶ Ω m² in the ab plane and 12.4 along c, with a harmonic mean of 17.9."]}, "run_times": {"this_property": ["r²SCAN single point with band energies (10 atoms, 180 k-points, bands at 42 k-points): 33 s on 4 vCPUs (Intel Xeon).", "r²SCAN single point with band energies, 6 runs (10 atoms, 180 k-points): from 7 s (bands at 236 k-points) to 35 s (bands at 320 k-points) on 16 vCPUs, summing to 1.9 min.", "BoltzTraP2, band interpolation and Boltzmann transport, 4 runs (10 atoms, 6 bands): from 4 s (42 irreducible k-points) to 10 s (236 irreducible k-points) on 4 vCPUs (AMD EPYC), summing to 29 s.", "Together these used 35 vCPU-minutes."]}}